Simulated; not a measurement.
{"material": "amorphous SiO₂/largely crystalline HfO₂ with an oxide layer of 50% B and 50% Mo", "family": "dipole layers between amorphous silica and largely crystalline hafnia", "design": {"dopant": "Mo", "codopant": "B", "share": 50}, "added_cations_1e14_per_cm2": {"B": 3.63, "Mo": 3.63}, "method": "Learned potentials made this structure. NEP89 quenched the two films, and PET-MAD relaxed them, and then, with every mass set to 25 u, melted the middle of the stack at 5000 K, held it at 3200 K for 4.5 ps, cooled it to 1400 K in 9 ps and then to 100 K, and relaxed it. r²SCAN at 500 eV (PAW, Γ point, dipole correction) then relaxed it for up to 12 steps, towards 0.12 eV/Å. Atoms tagged 0 stayed where the potentials put them, and those tagged 2 moved as one body. The undoped stacks' and crystalline oxides' values were calculated beforehand in the DFT code, with the same PAW files. A threshold shift is the vacuum step of a blank, which is the same stack with a layer of HfO₂, less this stack's.", "check_against_measurements": "This method missed its check: for six elements, differences between mean shifts were 0.32 V off, where 0.25 was allowed and predicting no change gives 0.44. That supports a large change's direction, and not its size. The other quantities are unchecked. No measured shift was compared for B. No measured shift was compared for Mo.", "limits": "There is no silicon channel, gate metal or fixed charge, and the layer was put at the interface by hand. The potentials have no explicit long-range electrostatics. PET-MAD's energies favour large dipoles more than r²SCAN's do, so it probably exaggerates differences between layers. The slab's free faces can set its gap. The melt's height is fixed by an assumed volume for each oxide, which the added thickness mostly repeats.", "note": "This is one small glass. Its step scatters from glass to glass by 0.6 to 1.2 V, depending on the layer, so only the mean of many is a prediction. A state's shares are as the DFT code divides it among the atoms, and another division would give other shares.", "zero_of_the_shifts": "The blank only adds HfO₂ to HfO₂, which should shift nothing, yet its vacuum step lies 0.26 ± 0.05 V from that of the stack with no layer, for an unknown cause. So the zero of these shifts is unsure by about that much, and those from the blank were mostly more negative than the measured ones. This layer's mean shift is negative from the blank and positive from the stack with no layer, so the calculation doesn't show which way it moves a threshold.", "threshold_shift_of_all_cells_V": {"mean": -0.224, "standard_error": 0.072, "cells": 122, "mean_from_the_stack_with_no_layer": 0.048}, "r2SCAN": {"vacuum_step_hafnia_less_silica_eV": -0.275, "slab_gap_eV": 2.131, "highest_filled_state_shares": {"O": 0.94, "Si": 0.0, "Hf": 0.05, "Mo": 0.01, "B": 0.0}, "lowest_empty_state_shares": {"O": 0.39, "Si": 0.02, "Hf": 0.01, "Mo": 0.58, "B": 0.01}, "threshold_shift_V": -1.269, "largest_force_left_eV_per_angstrom": 0.064, "dopants": {"B": {"effective_coordination_number": 2.7, "oxygen_bond_angstrom": 1.347, "share_of_its_oxygens_on_Si": 0.4, "share_of_its_oxygens_on_Hf": 0.3}, "Mo": {"effective_coordination_number": 4.47, "oxygen_bond_angstrom": 1.832, "share_of_its_oxygens_on_Si": 0.15, "share_of_its_oxygens_on_Hf": 0.65}}, "Si_O_Si_bridges": 44, "oxygens_on_one_Si": 8, "O_O_bonds": 0}, "structure_from_the_learned_potentials": {"cell_angstrom": [10.5, 10.5, 30.0], "elements": "O Si Si Si O O O Si O O O O O O O Si O O Si Si O O Si O O Si O O Si O Si O Si O Si O O O Si O O O O O Si Si O O O Si O O O O Si O O Si O O O O O Si O Si O Si Si Si O O O O O Hf O Hf O O Hf Hf Hf Hf Hf O O O Hf O O O O Hf O Hf O O O O O O O O O O O O O Hf O Hf Hf O Hf Hf O O O O Hf Hf O O O Hf O O Hf O Hf Hf Hf O O O Hf O O O O Hf O O O O O Mo Mo O O Mo O Mo B O O O O O O O O B B B O O O O", "tags": "11101010011010101100010010001110100001111110111101101010100001010011101011112111111121212122222122121222122212212221111121112221112222112212212111111111111111111111111111", "positions_angstrom": [[0.291, 7.666, 13.548], [5.839, 9.44, 10.374], [1.249, 6.933, 12.441], [6.634, 8.382, 7.625], [4.157, 5.542, 17.308], [3.826, 2.789, 8.94], [7.014, 9.947, 11.419], [9.465, 2.589, 8.392], [0.504, 2.255, 7.929], [8.72, 8.797, 13.127], [0.9, 7.394, 10.913], [0.215, 10.23, 7.886], [4.916, 8.293, 11.098], [9.564, 5.928, 6.205], [4.64, 10.496, 9.951], [0.152, 10.073, 6.251], [0.145, 2.856, 12.247], [7.425, 4.189, 11.319], [8.408, 1.641, 5.956], [4.251, 2.934, 7.4], [5.741, 6.997, 7.627], [2.981, 9.842, 11.889], [5.97, 5.375, 7.548], [7.142, 5.053, 6.484], [6.612, 6.37, 11.161], [5.689, 0.572, 6.218], [8.088, 7.968, 7.082], [10.138, 7.206, 8.516], [9.405, 1.989, 11.599], [1.027, 5.338, 12.653], [6.151, 4.895, 10.554], [8.391, 1.663, 7.591], [3.583, 3.248, 10.464], [6.766, 9.087, 9.067], [2.854, 0.858, 6.264], [1.548, 0.157, 5.591], [4.211, 0.313, 5.548], [1.723, 0.703, 10.054], [9.995, 7.352, 10.109], [8.404, 5.87, 13.23], [4.708, 4.322, 10.934], [7.301, 1.022, 14.696], [2.118, 3.875, 10.756], [4.683, 4.481, 7.101], [8.593, 9.58, 11.696], [3.85, 8.526, 12.31], [0.206, 7.56, 16.922], [9.315, 2.352, 10.003], [3.076, 2.492, 6.338], [3.85, 2.536, 14.038], [9.254, 6.04, 10.726], [6.43, 4.784, 8.983], [9.12, 8.645, 10.488], [9.149, 4.119, 7.996], [8.025, 5.68, 11.673], [2.651, 0.53, 7.874], [2.814, 7.316, 12.615], [9.586, 7.378, 6.982], [9.504, 0.503, 5.557], [8.792, 3.213, 5.557], [6.974, 1.133, 5.367], [3.664, 1.879, 11.328], [6.045, 9.573, 6.712], [3.237, 0.431, 10.722], [5.433, 1.809, 7.254], [8.686, 4.574, 6.502], [9.571, 0.378, 11.696], [6.983, 2.314, 13.7], [1.474, 3.831, 12.266], [1.196, 0.878, 8.508], [5.397, 2.413, 13.41], [10.424, 8.464, 6.085], [3.074, 1.342, 19.693], [4.993, 0.114, 20.757], [1.315, 2.575, 20.941], [6.398, 9.152, 20.406], [10.139, 1.324, 22.818], [3.022, 3.84, 20.413], [8.445, 7.279, 17.542], [4.473, 5.292, 20.301], [5.199, 9.223, 17.427], [10.338, 4.046, 20.56], [1.165, 8.527, 18.732], [2.748, 0.387, 16.188], [6.639, 5.104, 24.206], [7.048, 5.45, 18.993], [4.89, 9.056, 24.571], [5.042, 2.81, 20.896], [4.891, 7.688, 23.1], [10.095, 7.513, 19.497], [3.135, 3.853, 22.62], [6.639, 6.571, 22.812], [10.142, 3.853, 22.623], [10.139, 5.102, 24.209], [3.137, 1.324, 22.815], [3.07, 9.851, 20.69], [4.886, 3.806, 24.571], [1.392, 9.052, 24.572], [4.288, 3.219, 18.401], [10.138, 6.572, 22.816], [7.466, 3.608, 14.591], [1.391, 3.805, 24.583], [1.388, 0.995, 24.633], [8.389, 0.998, 24.632], [6.892, 2.486, 18.962], [8.385, 6.25, 24.63], [6.646, 3.851, 22.623], [4.89, 0.996, 24.625], [4.422, 0.65, 17.262], [4.89, 2.437, 23.099], [6.646, 9.1, 22.617], [1.283, 1.38, 18.784], [1.388, 7.687, 23.098], [1.388, 6.249, 24.63], [8.39, 7.689, 23.098], [3.874, 6.999, 19.5], [2.174, 6.802, 18.264], [4.784, 8.044, 21.056], [2.139, 2.07, 17.042], [6.819, 5.968, 15.78], [10.139, 10.349, 24.203], [6.735, 4.059, 20.494], [1.979, 4.102, 18.538], [3.226, 1.104, 14.395], [3.141, 6.573, 22.816], [6.641, 10.352, 24.202], [10.141, 9.101, 22.616], [1.142, 10.219, 19.996], [5.035, 1.456, 19.148], [7.864, 7.718, 20.658], [1.388, 2.44, 23.107], [8.391, 2.441, 23.105], [3.138, 10.348, 24.202], [8.394, 3.807, 24.582], [9.812, 5.056, 18.78], [1.865, 4.682, 16.096], [3.138, 5.101, 24.207], [6.643, 1.323, 22.812], [8.127, 0.087, 20.532], [4.891, 6.249, 24.633], [8.392, 9.055, 24.573], [0.778, 5.57, 17.49], [3.138, 9.1, 22.615], [1.486, 5.104, 20.8], [5.686, 7.843, 18.792], [9.525, 5.117, 16.026], [8.047, 2.158, 12.505], [3.38, 4.039, 16.99], [8.113, 5.275, 14.998], [9.009, 7.707, 15.215], [6.385, 10.357, 18.661], [8.514, 6.524, 19.397], [8.864, 0.483, 17.928], [8.362, 1.328, 19.308], [9.378, 7.578, 16.572], [4.744, 8.756, 13.624], [3.453, 9.096, 18.75], [10.003, 2.332, 19.172], [1.284, 10.203, 17.461], [8.591, 5.307, 20.894], [9.69, 0.274, 15.098], [5.995, 8.844, 15.648], [8.329, 2.789, 20.962], [8.523, 0.596, 14.933], [4.819, 8.85, 14.969], [9.551, 8.09, 13.964], [4.166, 3.344, 15.45], [3.692, 9.022, 15.806], [2.197, 7.946, 20.546], [2.699, 3.406, 13.261]]}, "structure_after_r2SCAN": {"cell_angstrom": [10.5, 10.5, 30.0], "elements": "O Si Si Si O O O Si O O O O O O O Si O O Si Si O O Si O O Si O O Si O Si O Si O Si O O O Si O O O O O Si Si O O O Si O O O O Si O O Si O O O O O Si O Si O Si Si Si O O O O O Hf O Hf O O Hf Hf Hf Hf Hf O O O Hf O O O O Hf O Hf O O O O O O O O O O O O O Hf O Hf Hf O Hf Hf O O O O Hf Hf O O O Hf O O Hf O Hf Hf Hf O O O Hf O O O O Hf O O O O O Mo Mo O O Mo O Mo B O O O O O O O O B B B O O O O", "tags": "11101010011010101100010010001110100001111110111101101010100001010011101011112111111121212122222122121222122212212221111121112221112222112212212111111111111111111111111111", "positions_angstrom": [[0.307, 7.778, 13.488], [5.84, 9.503, 10.355], [1.256, 7.02, 12.4], [6.634, 8.382, 7.625], [4.264, 5.997, 17.178], [3.826, 2.789, 8.94], [7.028, 10.042, 11.36], [9.465, 2.589, 8.392], [0.504, 2.255, 7.929], [8.705, 8.823, 13.007], [0.897, 7.467, 10.872], [0.215, 10.23, 7.886], [4.912, 8.357, 11.066], [9.564, 5.928, 6.205], [4.644, 10.568, 9.946], [0.152, 10.073, 6.251], [0.238, 2.891, 12.229], [7.385, 4.276, 11.366], [8.408, 1.641, 5.956], [4.251, 2.934, 7.4], [5.741, 6.997, 7.627], [3.004, 9.914, 11.904], [5.97, 5.375, 7.548], [7.142, 5.053, 6.484], [6.581, 6.45, 11.073], [5.689, 0.572, 6.218], [8.088, 7.968, 7.082], [10.138, 7.206, 8.516], [9.478, 2.042, 11.599], [0.98, 5.43, 12.582], [6.13, 4.951, 10.546], [8.391, 1.663, 7.591], [3.565, 3.308, 10.439], [6.766, 9.087, 9.067], [2.854, 0.858, 6.264], [1.548, 0.157, 5.591], [4.211, 0.313, 5.548], [1.728, 0.734, 10.05], [9.983, 7.405, 10.095], [8.346, 6.071, 13.18], [4.67, 4.407, 10.892], [7.19, 1.289, 14.709], [2.1, 3.953, 10.677], [4.683, 4.481, 7.101], [8.603, 9.656, 11.619], [3.87, 8.587, 12.298], [0.218, 7.953, 16.734], [9.336, 2.392, 10.004], [3.076, 2.492, 6.338], [3.99, 2.883, 13.965], [9.218, 6.109, 10.701], [6.43, 4.784, 8.983], [9.122, 8.725, 10.404], [9.149, 4.119, 7.996], [7.98, 5.788, 11.655], [2.651, 0.53, 7.874], [2.824, 7.379, 12.578], [9.586, 7.378, 6.982], [9.504, 0.503, 5.557], [8.792, 3.213, 5.557], [6.974, 1.133, 5.367], [3.644, 1.954, 11.327], [6.045, 9.573, 6.712], [3.243, 0.497, 10.731], [5.433, 1.809, 7.254], [8.686, 4.574, 6.502], [9.611, 0.426, 11.677], [7.082, 2.579, 13.67], [1.503, 3.947, 12.207], [1.196, 0.878, 8.508], [5.518, 2.782, 13.301], [10.424, 8.464, 6.085], [3.179, 1.763, 19.499], [5.115, 0.596, 20.594], [1.433, 3.044, 20.755], [6.527, 9.636, 20.281], [10.222, 1.806, 22.648], [3.123, 4.335, 20.263], [8.46, 7.67, 17.424], [4.551, 5.792, 20.135], [5.428, 9.708, 17.291], [10.442, 4.524, 20.404], [1.224, 8.992, 18.552], [2.934, 0.795, 16.138], [6.722, 5.585, 24.037], [7.124, 5.935, 18.893], [4.974, 9.537, 24.401], [5.124, 3.291, 20.74], [4.974, 8.169, 22.931], [10.132, 8.068, 19.328], [3.218, 4.334, 22.451], [6.722, 7.053, 22.642], [10.226, 4.334, 22.454], [10.222, 5.583, 24.04], [3.22, 1.805, 22.646], [3.201, 10.307, 20.499], [4.969, 4.288, 24.402], [1.475, 9.534, 24.403], [4.378, 3.7, 18.295], [10.221, 7.053, 22.647], [7.684, 3.826, 14.528], [1.474, 4.287, 24.414], [1.471, 1.476, 24.464], [8.472, 1.48, 24.462], [7.001, 2.972, 18.803], [8.468, 6.732, 24.46], [6.729, 4.332, 22.454], [4.973, 1.478, 24.456], [4.649, 1.134, 17.107], [4.973, 2.919, 22.93], [6.73, 9.582, 22.448], [1.358, 1.844, 18.647], [1.472, 8.168, 22.928], [1.471, 6.73, 24.461], [8.473, 8.171, 22.929], [4.001, 7.489, 19.286], [2.257, 7.284, 18.069], [4.867, 8.541, 20.873], [2.294, 2.51, 16.904], [6.909, 6.057, 15.87], [10.222, 10.83, 24.034], [6.811, 4.522, 20.332], [2.07, 4.563, 18.369], [3.411, 1.438, 14.323], [3.224, 7.054, 22.646], [6.724, 10.834, 24.033], [10.224, 9.583, 22.447], [1.247, 10.672, 19.818], [5.152, 1.931, 18.999], [7.965, 8.193, 20.58], [1.471, 2.921, 22.937], [8.474, 2.923, 22.935], [3.221, 10.83, 24.033], [8.477, 4.288, 24.412], [9.934, 5.587, 18.668], [2.021, 5.15, 15.932], [3.221, 5.583, 24.038], [6.726, 1.805, 22.643], [8.259, 0.577, 20.443], [4.974, 6.73, 24.464], [8.476, 9.537, 24.404], [0.898, 6.005, 17.328], [3.221, 9.582, 22.446], [1.586, 5.586, 20.632], [5.854, 8.327, 18.646], [9.661, 5.324, 15.996], [8.145, 2.245, 12.51], [3.498, 4.488, 16.85], [8.228, 5.534, 15.005], [8.984, 7.697, 15.081], [6.591, 10.863, 18.542], [8.609, 6.984, 19.319], [9.12, 0.946, 17.875], [8.467, 1.797, 19.2], [9.383, 7.873, 16.455], [4.792, 8.793, 13.587], [3.64, 9.586, 18.542], [10.096, 2.86, 19.042], [1.387, 10.652, 17.288], [8.696, 5.776, 20.777], [9.28, -0.051, 15.199], [6.167, 9.187, 15.497], [8.418, 3.252, 20.797], [8.244, 0.559, 14.981], [4.952, 9.123, 14.889], [9.535, 8.148, 13.85], [4.303, 3.766, 15.321], [3.878, 9.426, 15.734], [2.324, 8.422, 20.308], [2.796, 3.664, 13.16]]}, "run_times": ["melt and quench of 2 cells with the learned potential PET-MAD, 64 runs (170 atoms): 2,168 to 5,358 s each on 4 vCPUs (AMD EPYC, Intel Xeon).", "r²SCAN relaxation, 128 runs (170 atoms): 112 to 1,341 s each on 16 vCPUs (AMD EPYC, Intel Xeon).", "HSE06 single point, 4 runs (170 atoms): 652 to 922 s each on 16 vCPUs (AMD EPYC, Intel Xeon)."]}